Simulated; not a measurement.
{"formula": "Pt2FeGa", "space_group": "P4/mmm", "property": "optical response and colour of a metal", "method": {"name": "r²SCAN", "program": "dft", "known_error": "In our tests on 21 metals, its reflectance near 633 nm missed the measured one by 4 percentage points in the median, but by 19 to 28 in copper, TiN and AuAl₂, and in an earlier test by 38 in VN."}, "notes": ["The spectrum is that of independent particles, without local fields or spin–orbit coupling. The free electrons' damping isn't calculated, but taken as 0.1 eV. The transitions between bands are smeared by 0.1 eV, and their lifetimes, which would smooth peaks and dips, are left out.", "A reflectance is a flat surface's at normal incidence, and the colour is that of its mirror reflection in daylight. They and ε are means over polarisations. The film is free-standing and has that mean ε, and the sunlight is AM1.5G. The sphere is far smaller than the wavelength, and a value for a range is a mean over photon energy.", "These are the figures of the magnetic order that is given, and can change much with that order. The plasma energy and colour can be far off if the moments are false.", "The lowest plasmon is taken as the first energy at which ε₁ rises through zero with an ε₂ under 2, or under 5 if that zero is sharp. The strongest peak of energy loss can lie far higher. Over 8 eV ε₁ often grazes zero, so the plasmon can be many eV wide, and another zero could have counted. Its energy hasn't been tested against measurement.", "The remaining notes are on the crystal's structure and ground state.", "r²SCAN puts the magnetic metals Cr, Fe and Co too low in energy beside many of their compounds, so one that has been made can seem unstable, most of all where that element is among its competing phases.", "r²SCAN can give a metal moments that are too large, or that the real one lacks, and can choose the wrong order."], "values": {"unscreened_plasma_energy_of_free_electrons_eV": 4.62, "least_unscreened_plasma_energy_over_polarisations_eV": 3.7, "polarisation_of_plasmon_and_onset": "along c", "lowest_plasmon_eV": 18.24, "interband_onset_eV": null, "reflectance_percent": {"450 nm": 55, "550 nm": 55, "633 nm": 56, "650 nm": 55}, "permittivity_at_633_nm": {"ε1": 4.4, "ε2": 27}, "interband_ε2": {"0.5 eV": 56, "0.75 eV": 43, "1 eV": 37, "1.25 eV": 28, "1.5 eV": 22, "2 eV": 26, "3 eV": 16, "5 eV": 7.5}, "colour_CIELAB": {"L*": 80, "a*": 0, "b*": 1, "C*": 1}, "sunlight_absorbed_by_an_opaque_piece_percent": 41, "daylight_through_a_10_nm_film_percent": 18, "width_of_hyperbolic_range_eV": 0.0, "absorption_of_a_small_sphere_in_water_um2_per_um3": {"400 to 700 nm": 12, "700 to 1350 nm": 5.2}, "mean_interband_ε2_from_800_to_2500_nm": 36}, "structure": {"cell": {"a": 3.937, "c": 3.687}, "sites": [["Pt", "2e", 0, 0.5, 0.5], ["Fe", "1a", 0, 0, 0], ["Ga", "1c", 0.5, 0.5, 0]], "relaxed_in": "r²SCAN", "starting_structure": "a calculated one from the Open Quantum Materials Database"}, "ground_state": {"method": "r²SCAN", "program": "dft", "energy_above_hull_meV_per_atom": 69, "magnetic_order": "antiferromagnetic"}, "notes_on_the_results": {"notes": ["The free electrons' plasma energy is 4.62 eV (3.7 across c and 6.0 along c). The plasmon is given for light polarised along c, where the crystal conducts best. That polarisation's ε₁ first rises through zero at 1.55 eV, but with an ε₂ of 22 that is too damped to count as a plasmon. The lowest zero that is sharp, or has little loss, is the plasmon at 18.24 eV.", "Up to 8 eV, the mean ε₂ of the transitions between bands has a local peak of 26 at 2.0 eV. For light polarised along c, the ε₂ of the transitions between bands is already over 1 at 0.3 eV, the lowest energy that is looked at, so no onset is given. A clear window, in which it stays under 1 just above the plasmon, is looked for only where the plasmon lies under 5 eV.", "At 633 nm, depending on the polarisation, it reflects 54% across c and 60% along c, a contrast of 6 points.", "The absorption of a small sphere of it in water has no strong, clear peak between 0.5 and 5 eV, but rises to 70 μm² per μm³ by 5 eV. The sphere's plasmon needs ε₁ near −3.5 and a small ε₂.", "From 2.01 eV to 2.72 eV, ε₁ is negative for one polarisation and positive for another, and that is the widest of several such stretches. But to count as hyperbolic it has to be larger in size than ε₂ in both, and no such range is 0.05 eV wide. Within that stretch it comes nearest at 2.32 eV, where ε is 3.0 + 21i across c and −3.8 + 26i along c."]}, "run_times": {"this_property": ["r²SCAN single point with independent-particle optics (8 atoms, 1,800 k-points, 900-point k-mesh for the optics, 134 bands, k·p interpolation between the k-points, spin-polarised): 2.4 min on 16 vCPUs (Intel Xeon)."]}}